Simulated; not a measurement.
{"formula": "CoV2O6", "space_group": "P2_1/c", "property": "band gap", "method": {"name": "HSE06, without phonons or spin–orbit coupling", "program": "dft", "known_error": "In our tests on 44 magnetic insulators of 3d metals, HSE06 missed the measured gap, mostly an edge of absorption, by 0.7 eV on average, and was usually too wide."}, "notes": ["Whether the gap is direct is judged in the zone of the magnetic cell, which is twice as large as the crystal's primitive cell and folds its bands.", "Excitations within a partly filled d shell can absorb light far below this gap.", "The remaining notes are on the crystal's structure and ground state.", "r²SCAN+U can choose the wrong magnetic order, or give one to a crystal that really has none."], "caution": "The crystal's structure or ground state is in some doubt; see the notes after the results.", "structure": {"cell": {"a": 4.639, "b": 4.624, "c": 9.756, "beta": 117.61}, "sites": [["Co", "2a", 0, 0, 0], ["V", "4e", 0.3319, 0.0746, 0.3307], ["O", "4e", 0.0093, 0.7135, 0.3172], ["O", "4e", 0.3203, 0.1959, 0.496], ["O", "4e", 0.3776, 0.7037, 0.6784]], "relaxed_in": "r²SCAN+U (U = 2.3 eV on Co and 1 eV on V)", "starting_structure": "a guess, made by putting other elements into another crystal's structure, and relaxing or resizing it with learned potentials"}, "values": {"band_gap_eV": 2.62, "gap_type": "direct", "least_direct_gap_eV": 2.62, "sizes_of_the_largest_moments_within_atomic_spheres_μB": {"Co": 2.58}}, "measured": ["Measured on CoV2O6 (C2/m): ordered moment 4.77 μB (for Co, including a large orbital part, at 4 K, by neutron diffraction, on a powder).", "Measured on CoV2O6 (C2/m): ordered moment 4.77 μB (for Co, 4 K, neutron powder diffraction)."], "ground_state": {"method": "r²SCAN+U", "program": "dft", "energy_above_hull_meV_per_atom": 32, "band_gap_eV": 1.85, "magnetic_order": "antiferromagnetic"}, "notes_on_the_results": {"notes": ["The remaining notes are on the crystal's structure and ground state.", "The crystal lies 32 meV per atom above another structure of this formula, one from the Materials Project in space group C2/m.", "Another structure of this formula, a measured one (COD 2002873) in space group P-1, lies 29 meV per atom below the crystal."]}, "run_times": {"this_property": ["HSE06 single point with band energies (36 atoms, 30 k-points, bands at 7 k-points, spin-polarised): 80 s on 32 vCPUs (AMD EPYC)."]}}